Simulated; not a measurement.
{"formula": "Al4SbAs3", "space_group": "P-43m", "property": "point defect", "of": {"defect": "Si on Al's site"}, "method": {"name": "r²SCAN+rVV10 supercell at one k-point, searched from several starting structures in PBEsol, corrected for its size, and set against HSE06's band edges", "program": "VASP 6.6.1, with our DFT code for the band edges and the permittivity, and pydefect 0.10.1 for the correction", "known_error": "Twenty donors' levels were 0.15 eV from measured ones on average, but the seven deeper than 0.1 eV were 0.4 off and the worst 1.4; formation energies were 0.5 eV off for Schottky and Frenkel pairs, nearly all in halides, and a like calculation of neutral oxygen vacancies was 0.8 eV off."}, "notes": ["Charges from +1 to −1 were calculated, in a supercell of 48 atoms whose images lie 10.0 Å apart. There, at one mean-value k-point, away from Γ, VASP relaxed ten defect structures with PBEsol, and then, with r²SCAN+rVV10, the best at each charge that the defect held. A relaxation stops, often at its first step in the second functional, once it is predicted to gain under 4 meV more in the first or 8 meV in the second, and that gain is counted. One that runs out of steps may have up to 50 meV left. The size correction (after Kumagai and Oba) uses a static permittivity of 10.7.", "A DX centre isn't ruled out, since the search has missed that deep state of charge −1 in other such donors. Only the nearest neighbours are listed, so longer bonds may be left out.", "The remaining notes are on the crystal's structure and ground state.", "Without spin–orbit coupling, a narrow gap in r²SCAN+rVV10 of a compound of Sb, Te, Hg or Tl can be too wide as well as too narrow.", "With spin–orbit coupling a gap in r²SCAN+rVV10 is usually too narrow, so it needn't be nearer the real one than the gap without."], "caution": "Some of these results are doubtful; see the notes after them.", "values": {"host_band_gap_eV": 1.36, "stable_charges": [1, 0], "transition_levels": [{"charges": "+1/0", "above_valence_band_eV": 1.33, "below_conduction_band_eV": 0.03, "kind": "shallow donor"}], "formation_energy_with_fermi_level_at_valence_band_top_eV": {"+1": -0.08, "0": 1.25}, "formation_energy_with_fermi_level_in_mid_gap_eV": 0.6, "growth_for_these_energies": {"favours_the_defect": "most", "chemical_potentials_from_elements_at_0_K_eV": {"Si": 0.0, "Al": -0.47}, "in_equilibrium_with": ["the phases into which the crystal would decompose, in its place", "elemental Sb", "elemental Si", "solid AlAs from the Materials Project"]}}, "structure": {"cell": {"a": 5.79}, "sites": [["Al", "4e", 0.2591, 0.2591, 0.2591], ["Sb", "1a", 0, 0, 0], ["As", "3c", 0, 0.5, 0.5]], "relaxed_in": "r²SCAN+rVV10", "starting_structure": "an ordered model of a disordered alloy, made by putting other elements into a structure from the Materials Project or the Crystallography Open Database and relaxing it with the learned potential PET-OMat"}, "ground_state": {"method": "r²SCAN+rVV10", "program": "our DFT code", "energy_above_hull_meV_per_atom": 30, "magnetic_order": "none"}, "repeats": [{"of": "the study of a defect", "report": ["With r²SCAN+rVV10, our DFT code recomputed the charge states that are stable or nearly so, on VASP's structures, with its own PAW files and elemental energies. The conditions of growth, the permittivity and HSE06's shift of the band edges weren't recomputed. Our DFT code's orbitals weren't examined, so VASP's runs decide which states count, and which of them move with a band edge. VASP's values are in brackets. Counting from the valence-band top, it has (+1/0) shallow, about 0.027 eV from the conduction-band bottom by a hydrogen-like model (shallow, about 0.027 eV from the conduction-band bottom by a hydrogen-like model). The defect's formation energy in mid-gap is 0.59 eV (0.60 eV). A shallow level comes from our DFT code's own mass, but the search for a deeper state wasn't repeated.", "VASP finds no acceptor level, and the states that our DFT code repeated give none. A shallow level is a hydrogen-like estimate from our DFT code's own mass, and the search for a deeper state wasn't repeated."], "run_times": {"this_calculation": ["Our DFT code, r²SCAN+rVV10 single point, 2 runs (48 atoms, 1 k-point): 17 s (charged cell) and 19 s on 4 vCPUs (AMD EPYC).", "pydefect, finite-size charge corrections: 2 s on 4 vCPUs (Intel Xeon).", "Our DFT code, r²SCAN+rVV10 single point with band energies, 2 runs (8 atoms, 5×5×5 k-mesh): 7 s (bands at 4 k-points) and 10 s (bands at 26 k-points) on 4 vCPUs (AMD EPYC).", "Together these used 3.7 vCPU-minutes."]}}], "notes_on_the_results": {"notes": ["Aligned by the mean electrostatic potential, HSE06's valence-band top lies 0.23 eV below r²SCAN+rVV10's, and its conduction-band bottom 0.08 eV above r²SCAN+rVV10's, whose gap is 1.05 eV with the supercell's settings. These values leave out spin–orbit coupling, which narrows the ground state's gap by 0.14 eV. Unless it is said below, a deep level stays put while those edges move, so its depth changes by that edge's shift.", "The level (+1/0) is shallow: no deeper state of its electron was found by a search that began in PBEsol, and a hydrogen-like model with a calculated band mass of 0.22 free-electron masses binds it by roughly 0.027 eV.", "At a charge of +1, it has 3 As at 2.41 Å and 1 Sb at 2.55 Å, where Al had 3 As at 2.48 Å and 1 Sb at 2.60 Å.", "These energies put the crystal 30 meV per atom above its competing phases of other formulas, so it is taken as level with them, which narrows the chemical potentials' range or fixes them.", "With the Fermi level at the valence-band top, the formation energy is 3.55 eV at a charge of −1. By these runs that charge is never stable, and in a larger cell the defect may not keep it.", "With the Fermi level less than 0.08 eV above the valence-band top its energy is below zero, so it would form until it had pushed the Fermi level back."]}, "run_times": {"this_property": ["Our DFT code, r²SCAN single point, 2 runs (8 atoms): 7 s (54 k-points) and 8 s (256 k-points) on 4 vCPUs (AMD EPYC).", "Our DFT code, r²SCAN single point with band energies, 3 runs (8 atoms): from 5 s (54 k-points, bands at 2 k-points) to 8 s (54 k-points, bands at 19 k-points) on 4 vCPUs (AMD EPYC), summing to 19 s.", "Our DFT code, HSE06 single point with band energies (8 atoms, 5×5×5 k-mesh, bands at 1 k-point): 29 s on 16 vCPUs (AMD EPYC).", "Our DFT code, r²SCAN DFPT Γ-point phonons, permittivity and Born charges with their ground state (8 atoms, 108 k-points, 500-point k-mesh for the density and further k-points of its own for the field's response): 20 s on 16 vCPUs (AMD EPYC).", "pydefect, finite-size charge corrections, 9 runs: 2 to 3 s each on 4 vCPUs (Intel Xeon), summing to 20 s.", "Its runs, timed or not, include those on the perfect crystal, and any on an element, but not those behind its hull of competing phases."]}}